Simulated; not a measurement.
{"formula": "BaLaAgTe2S", "space_group": "Cmcm", "property": "Seebeck coefficient against doping and temperature", "of": {"carriers": "holes"}, "method": {"name": "Boltzmann equation at a constant relaxation time, on r²SCAN's bands with spin–orbit coupling and without rVV10", "program": "The DFT code and BoltzTraP2 26.3.1", "known_error": "In our only tests with gaps over 1 eV in r²SCAN, on three oxides and TiCoSb, whose gaps reach 2.2 eV, it fell short of all 14 measured coefficients, typically by a third. Our checks add no k-points between the lines that a note describes, so a value can occasionally be off by several times what they show, above all where many bands cross near an edge, as in a supercell."}, "notes": ["Each mass is that of one parabolic band with as many holes and the same conductivity or Seebeck coefficient.", "The values without an axis are for grains of all orientations side by side.", "While one sign of carrier conducts, the coefficient depends on how the relaxation time changes with energy, and not on its length. The second set of values has scattering in proportion to the density of states, which in doped crystals missed measurements by more, nearly always falling short, and sometimes had the wrong sign.", "The highest power factor is sought among the dopings of 10¹⁷ to 10²¹ per cm³ that give the coefficient the carriers' own sign, and leave the Fermi level within 0.5 eV of the gap.", "Doping only moves the Fermi level in the static crystal's bands, which is crude at 10²¹ per cm³. Phonon drag and polarons are left out, and whether the crystal can be so doped or so heated isn't calculated.", "The remaining notes are on the crystal's structure and ground state.", "r²SCAN+rVV10 puts Cu's and Ag's filled d levels too high, so such a compound's gap is typically 0.6 to 1.1 eV too narrow, and can close.", "With spin–orbit coupling a gap in r²SCAN+rVV10 is usually too narrow, so it needn't be nearer the real one than the gap without."], "structure": {"cell": {"a": 4.518, "b": 14.862, "c": 11.006}, "sites": [["Ag", "4c", 0, 0.4775, 0.25], ["Ba", "4c", 0, 0.7263, 0.25], ["La", "4a", 0, 0, 0], ["Te", "8f", 0, 0.3527, 0.0604], ["S", "4c", 0, 0.07, 0.25]], "relaxed_in": "r²SCAN+rVV10", "starting_structure": "a calculated one from the Open Quantum Materials Database"}, "values": {"net_doping_per_cm3": [1e+18, 1e+19, 1e+20, 1e+21], "seebeck_coefficient_microvolt_per_K": {"300 K": [504, 314, 150, 44], "600 K": [611, 413, 223, 83], "900 K": [664, 472, 279, 117]}, "seebeck_coefficient_with_scattering_by_density_of_states_microvolt_per_K": {"300 K": [396, 210, 95, -16], "600 K": [528, 333, 158, 7], "900 K": [576, 394, 204, 37]}, "seebeck_coefficient_by_axis_microvolt_per_K": {"a": {"300 K": [506, 316, 152, 32], "600 K": [608, 410, 218, 66], "900 K": [654, 462, 267, 99]}, "b": {"300 K": [517, 325, 153, 42], "600 K": [615, 418, 226, 81], "900 K": [667, 473, 279, 112]}, "c": {"300 K": [422, 231, 87, 156], "600 K": [607, 414, 263, 199], "900 K": [739, 564, 382, 214]}}, "conductivity_over_relaxation_time_1e18_per_ohm_m_s": {"300 K": [0.04, 0.4, 3.8, 27], "600 K": [0.035, 0.35, 3.4, 25], "900 K": [0.03, 0.3, 2.9, 23]}, "conductivity_over_relaxation_time_by_axis_1e18_per_ohm_m_s": {"a": {"300 K": [0.067, 0.66, 6.4, 42], "600 K": [0.059, 0.59, 5.7, 38], "900 K": [0.049, 0.49, 4.7, 33]}, "b": {"300 K": [0.045, 0.45, 4.5, 34], "600 K": [0.042, 0.42, 4.1, 31], "900 K": [0.037, 0.36, 3.5, 27]}, "c": {"300 K": [0.0091, 0.082, 0.44, 4.8], "600 K": [0.005, 0.048, 0.42, 6.5], "900 K": [0.0054, 0.053, 0.53, 7.2]}}, "undoped_seebeck_coefficient_microvolt_per_K": {"600 K": -119, "900 K": -117}, "undoped_seebeck_coefficient_with_scattering_by_density_of_states_microvolt_per_K": {"600 K": -597, "900 K": -466}, "undoped_seebeck_coefficient_by_axis_microvolt_per_K": {"a": {"600 K": -53, "900 K": -99}, "b": {"600 K": 67, "900 K": 32}, "c": {"600 K": -819, "900 K": -525}}, "undoped_conductivity_over_relaxation_time_1e18_per_ohm_m_s": {"600 K": 4e-05, "900 K": 0.0036}, "undoped_conductivity_over_relaxation_time_by_axis_1e18_per_ohm_m_s": {"a": {"600 K": 6.3e-05, "900 K": 0.0056}, "b": {"600 K": 4.1e-05, "900 K": 0.0036}, "c": {"600 K": 1.7e-05, "900 K": 0.0016}}, "undoped_carriers_of_each_sign_per_cm3": {"600 K": 490000000000000.0, "900 K": 4.9e+16}, "fermi_level_below_the_valence_band_top_eV": {"300 K": [-0.07, -0.01, 0.07, 0.27], "600 K": [-0.22, -0.1, 0.03, 0.25], "900 K": [-0.4, -0.22, -0.03, 0.21]}, "conductivity_mass_in_electron_masses": {"300 K": [0.7, 0.71, 0.75, 1.0], "600 K": [0.8, 0.8, 0.83, 1.1], "900 K": [0.93, 0.94, 0.97, 1.3]}, "seebeck_mass_in_electron_masses": {"300 K": [1.1, 1.1, 1.3, 1.5], "600 K": [1.2, 1.2, 1.3, 1.5], "900 K": [1.3, 1.3, 1.3, 1.5]}, "highest_power_factor_over_relaxation_time_1e10_W_per_m_K2_s": {"300 K": 8.5, "600 K": 19, "900 K": 32}, "doping_at_that_power_factor_per_cm3": {"300 K": 1e+20, "600 K": 3e+20, "900 K": 5e+20}, "seebeck_coefficient_at_that_power_factor_microvolt_per_K": {"300 K": 140, "600 K": 152, "900 K": 153}, "gap_of_these_bands_eV": 1.19}, "ground_state": {"method": "r²SCAN+rVV10", "program": "dft", "energy_above_hull_meV_per_atom": 20, "magnetic_order": "none"}, "notes_on_the_results": {"notes": ["The bands have a gap of 1.19 eV, against a gap of 1.36 eV without spin–orbit coupling. r²SCAN puts empty f bands too low and filled ones too high, so these results would be unreliable if the narrow f bands of La lay near a band edge, which this calculation doesn't tell.", "Within 0.3 eV of their top, the valence bands have maxima at Γ (one valley), at Γ (one valley, 0.06 eV lower), at Γ (one valley, 0.23 eV lower) and at a point near k = (0.39, 0.99, 0) (2 valleys, 0.27 eV lower). Here k is in the reciprocal axes of the conventional cell. Valleys with a barrier of under 15 meV between them count as one. Where two bands cross, the interpolation can make the crossing look like a valley.", "The sums count the calculated bands' states within 1.2 eV of the band edges, with BoltzTraP2's limit on the Fermi function's argument (fd._FD_XMAX) set to 60. For the second set, our script finds the mean squared velocity at each energy in bins of 0.005 meV, on up to eight randomly shifted k-meshes.", "BoltzTraP2 interpolated the bands from 355 k-points that symmetry leaves distinct, and misses further points near the edges by about 1 meV. The crystal's lattice planes lie up to 11.0 Å apart, so each k-point near a band edge was put on a line of 12 across the zone, at right angles to those planes. As a check, the sums were repeated with lines of half as many, and with a Fourier series that is smoother from one line to the next, each time with other random shifts. That changes the given tables of Seebeck coefficients and conductivities by 3% or less, with a coefficient's size taken as at least 86 μV/K and at most 500.", "At 900 K and light doping, the undoped crystal's own electrons and holes shrink the second set's values. Those values then hang on the gap.", "The undoped values hang on the gap, and the coefficient above all on the assumption that electrons and holes have the same relaxation time. At 600 and 900 K they hold only for a perfect crystal, since a real one's defects can outnumber so few carriers. At 300 K so few carriers cross the gap that they aren't given."]}, "run_times": {"this_property": ["r²SCAN single point, 2 runs (12 atoms): 12 s (24 k-points) and 28 s (120 k-points) on 4 vCPUs (AMD EPYC).", "r²SCAN single point with band energies, 2 runs (12 atoms, 24 k-points): 13 s (bands at 15 k-points) and 21 s (bands at 49 k-points) on 4 vCPUs (AMD EPYC).", "r²SCAN+SOC single point with band energies, 3 runs (12 atoms, 24 k-points): from 28 s (bands at 76 k-points) to 37 s (bands at 28 k-points) on 16 vCPUs, summing to 96 s.", "r²SCAN+SOC single point with band energies (12 atoms, 24 k-points, bands at 198 k-points): 3.2 min on 16 vCPUs (Intel Xeon).", "BoltzTraP2, band interpolation and Boltzmann transport, 3 runs (12 atoms, 11 bands): from 10 s (355 irreducible k-points) to 13 s (245 irreducible k-points) on 4 vCPUs (AMD EPYC), summing to 34 s.", "BoltzTraP2, band interpolation and search for valleys (12 atoms, 11 bands, 163 irreducible k-points): 2 s on 4 vCPUs (Intel Xeon).", "Together these used 85 vCPU-minutes."]}}